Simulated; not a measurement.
{"formula": "Ba4AuIn2", "space_group": "I4/mmm", "property": "relaxed structure and formation energy", "method": {"name": "r²SCAN", "program": "dft", "known_error": "On alloys and other crystals with few anions or none in our tests, it missed measured formation enthalpies by 0.05 eV per atom and volumes by 1.5% on average. Its competing phases and elements may have used any of our builds. Put on one zero, their energies agreed within 0.13 meV per atom in nine of ten, but about one magnetic run in fifty ended in another state."}, "notes": ["A learned potential took the relaxation's first steps, and DFT finished it. No distortion of lower symmetry was looked for, except any that an order of spins or orbitals brings, so the crystal may be unstable against one.", "The values with spin–orbit coupling rest on a further run, with no atom moved and the spins started along c. All the others leave it out.", "The hull is built from a list of measured and predicted phases of these elements, in the same method. Most of those were relaxed by a learned potential and then loosely by DFT, which in a few left the potential's cell as it was.", "In our tests the cohesive energies of 22 transition metals missed by 0.4 eV per atom on average, and a compound carries its elements' errors in proportion.", "The states at the Fermi level are averaged over about 0.1 eV.", "The formation energy is relative to bcc Ba, fcc Au and tetragonal In.", "Our list of phases has no other structure of this formula, so none was compared."], "caution": "Some of these results are doubtful; see the notes after them.", "values": {"formation_energy_eV_per_atom": -0.517, "energy_above_hull_meV_per_atom": 62, "cohesive_energy_eV_per_atom": 2.86, "band_gap_eV": 0.0, "states_at_fermi_level_per_eV_per_atom": 0.71, "unenhanced_sommerfeld_coefficient_mJ_per_K2_per_mol_of_atoms": 1.68, "density_g_per_cm3": 5.74, "volume_Å3_per_atom": 40.33, "magnetic_order": "ferromagnetic", "kind_of_order_is_decided_in_this_method": false, "net_moment_μB_per_formula_unit": 0.64, "formation_energy_with_spin_orbit_eV_per_atom": -0.515, "band_gap_with_spin_orbit_eV": 0.0, "states_at_fermi_level_with_spin_orbit_per_eV_per_atom": 0.81, "dimensions_of_bonding": 3, "is_polar": false, "nearest_neighbours_Å": {"Ba–Au": 3.53, "Ba–In": 3.61}, "neighbours": {"Ba": "2 Au at 3.53 Å, 4 In (2 at 3.61 and 2 at 3.67 Å) and 5 Ba (4 at 4.03 and 1 at 4.17 Å)", "Au": "8 Ba at 3.53 Å [cube]", "In": "8 Ba (4 at 3.61 and 4 at 3.67 Å)"}, "lowest_mixture_of_other_formulas": [{"formula": "BaIn", "space_group": "Cmcm", "share_of_atoms": 0.387, "formation_energy_eV_per_atom": -0.579, "structure_is_from": "the Materials Project"}, {"formula": "Ba28In11", "space_group": "Imm2", "share_of_atoms": 0.328, "formation_energy_eV_per_atom": -0.395, "structure_is_by_analogy": true}, {"formula": "BaAu", "space_group": "Pnma", "share_of_atoms": 0.286, "formation_energy_eV_per_atom": -0.789, "structure_is_from": "the Materials Project"}], "energy_above_that_mixture_meV_per_atom": 62}, "structure": {"cell": {"a": 5.702, "c": 17.366}, "sites": [["Ba", "8g", 0, 0.5, 0.1201], ["Au", "2a", 0, 0, 0], ["In", "4e", 0, 0, 0.2529]], "relaxed_in": "r²SCAN", "before_relaxation": {"source": "a calculated one from the Alexandria database", "space_group": "I4/mmm", "cell": {"a": 5.762, "c": 17.394}, "sites": [["Ba", "8g", 0, 0.5, 0.1208], ["Au", "2a", 0, 0, 0], ["In", "4e", 0, 0, 0.254]]}}, "notes_on_the_results": {"notes": ["The magnetic order is undecided, since a rougher run with opposed spins, which are slight within the atomic spheres, ended near or below parallel spins and wasn't followed up. DFT often gives a metal weak moments that the real one lacks, so this one's may not be real."]}, "run_times": {"relaxation_and_ground_state": ["The learned potential PET-MAD, first guess at the structure, which DFT may not use (7 atoms): 12 s on 4 vCPUs (Intel Xeon).", "r²SCAN single point, 8 runs: from 9 s (7 atoms, 147 k-points, light settings) to 65 s (14 atoms, 64 k-points, spin-polarised, light settings) on 4 vCPUs (AMD EPYC), summing to 3.6 min.", "r²SCAN single point (14 atoms, 64 k-points, spin-polarised, light settings): 50 s on 16 vCPUs (AMD EPYC).", "r²SCAN relaxation, 3 runs (7 atoms): from 14 s (147 k-points, spin-polarised, 5 steps) to 19 s (288 k-points, spin-polarised, 5 steps) on 16 vCPUs (AMD EPYC), summing to 48 s.", "r²SCAN single point with band energies (7 atoms, 288 k-points, bands at 87 k-points, spin-polarised): 21 s on 16 vCPUs (AMD EPYC).", "r²SCAN single point with density of states (7 atoms, 75 k-points, 600-point k-mesh for the density of states, spin-polarised): 15 s on 16 vCPUs (AMD EPYC).", "r²SCAN+SOC single point with density of states (7 atoms, 75 k-points, 600-point k-mesh for the density of states): 29 s on 16 vCPUs (AMD EPYC).", "Together these used 59 vCPU-minutes."]}}